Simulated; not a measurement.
{"formula": "Na3BN2", "space_group": "P2_1/c", "property": "phonon spectrum", "method": {"name": "harmonic phonons by finite displacements in r²SCAN", "program": "Our DFT code for the forces and phonopy 4.13 for the interpolation, with our own scripts for the force constants and sums", "known_error": "In our tests of r²SCAN on insulators without moments, the highest optical frequency at Γ, without any longitudinal shift, was typically 1.3% from the measured one (91 crystals) and the entropy at 298 K 1.2% (62), with nine in ten within about 6 and 4%, but one soft polar mode was 30% too low."}, "notes": ["The force constants are from frozen waves at 8 distinct wavevectors, on a superlattice that is at least 11 Å across.", "The LO–TO splitting is from Born charges and ε∞ found by perturbation theory in our DFT code with r²SCAN.", "The optical frequencies at Γ are without the shift of the longitudinal modes.", "The sums over the modes are given whether or not the crystal survives to each temperature, and leave out anharmonicity and thermal expansion.", "An instability between the calculated wavevectors could be missed, as could a weak one to a uniform strain.", "The Debye temperature is that of a Debye spectrum with the same mean frequency, and can lie far from the usual one, which rests on the sound waves.", "The dispersion's lines are in the reciprocal axes of the conventional cell, and run from Γ up to the wave that doubles the primitive cell. A point with * is interpolated, which is least sure for the lowest branches, and can make a real mode imaginary. At ζ = 0 the longitudinal modes have their shift for that direction.", "Wavevectors q are in the reciprocal axes of the conventional cell.", "The remaining notes are on the crystal's structure and ground state.", "The gap in r²SCAN is typically 20 to 30% too narrow, by our tests."], "structure": {"cell": {"a": 5.679, "b": 7.887, "c": 7.819, "beta": 111.3}, "sites": [["Na", "4e", 0.24, 0.0206, 0.378], ["Na", "4e", 0.2513, 0.032, 0.9917], ["Na", "4e", 0.258, 0.7084, 0.1865], ["B", "4e", 0.2141, 0.178, 0.6764], ["N", "4e", 0.0097, 0.2204, 0.1296], ["N", "4e", 0.4173, 0.075, 0.7236]], "relaxed_in": "r²SCAN", "starting_structure": "a measured one from the Crystallography Open Database"}, "values": {"has_imaginary_modes": false, "highest_frequency_cm-1": 1729, "optical_frequencies_at_gamma_cm-1": [105, 115, 116, 119, 128, 134, 134, 138, 144, 144, 146, 150, 160, 164, 166, 171, 175, 176, 182, 185, 195, 196, 200, 201, 218, 223, 224, 224, 228, 228, 229, 235, 238, 242, 243, 249, 253, 258, 259, 261, 266, 272, 282, 284, 285, 287, 293, 316, 321, 328, 329, 333, 368, 613, 616, 616, 618, 625, 626, 629, 630, 1036, 1037, 1038, 1040, 1664, 1668, 1668, 1681], "highest_longitudinal_frequency_at_gamma_cm-1": 1729, "frequencies_at_zone_boundary_cm-1": {"q = (0, 1/2, 0)": [70, 70, 81, 81, 108, 108, 118, 118, 135, 135, 138, 138, 149, 149, 158, 158, 164, 164, 175, 175, 177, 177, 185, 185, 189, 189, 200, 200, 214, 214, 222, 222, 238, 238, 242, 242, 251, 251, 259, 259, 264, 264, 279, 279, 282, 282, 287, 287, 297, 297, 308, 308, 333, 333, 373, 373, 615, 615, 617, 617, 626, 626, 629, 629, 1037, 1037, 1039, 1039, 1667, 1667, 1691, 1691], "q = (0, 0, 1/2)": [70, 70, 79, 79, 117, 117, 127, 127, 133, 133, 138, 138, 154, 154, 155, 155, 162, 162, 175, 175, 185, 185, 189, 189, 194, 194, 205, 205, 215, 215, 218, 218, 225, 225, 237, 237, 244, 244, 259, 259, 263, 263, 268, 268, 275, 275, 287, 287, 295, 295, 326, 326, 349, 349, 367, 367, 614, 614, 618, 618, 628, 628, 628, 628, 1036, 1036, 1039, 1039, 1666, 1666, 1677, 1677], "q = (1/2, 0, 0)": [80, 86, 94, 107, 108, 110, 121, 128, 131, 132, 134, 136, 147, 158, 159, 160, 166, 169, 180, 181, 183, 191, 191, 194, 198, 199, 209, 212, 214, 215, 218, 224, 228, 233, 233, 235, 237, 243, 248, 253, 253, 256, 260, 272, 275, 278, 287, 290, 291, 308, 311, 323, 327, 329, 337, 349, 614, 616, 617, 618, 625, 626, 629, 630, 1038, 1038, 1038, 1041, 1666, 1679, 1698, 1721], "q = (1/2, 1/2, 0)": [84, 84, 103, 103, 111, 111, 128, 128, 135, 135, 136, 136, 152, 152, 157, 157, 162, 162, 180, 180, 185, 185, 193, 193, 200, 200, 205, 205, 217, 217, 228, 228, 232, 232, 235, 235, 238, 238, 246, 246, 261, 261, 264, 264, 279, 279, 290, 290, 299, 299, 306, 306, 335, 335, 336, 336, 615, 615, 618, 618, 626, 626, 629, 629, 1038, 1038, 1041, 1041, 1666, 1666, 1712, 1712], "q = (1/2, 1/2, 1/2)": [84, 84, 114, 114, 115, 115, 123, 123, 138, 138, 139, 139, 152, 152, 169, 169, 171, 171, 180, 180, 189, 189, 194, 194, 195, 195, 202, 202, 213, 213, 213, 213, 232, 232, 235, 235, 244, 244, 247, 247, 257, 257, 258, 258, 279, 279, 287, 287, 305, 305, 310, 310, 333, 333, 343, 343, 615, 615, 617, 617, 628, 628, 628, 628, 1038, 1038, 1040, 1040, 1676, 1676, 1698, 1698], "q = (0, 1/2, 1/2)": [86, 86, 96, 96, 102, 102, 111, 111, 132, 132, 148, 148, 156, 156, 158, 158, 166, 166, 180, 180, 181, 181, 188, 188, 199, 199, 200, 200, 206, 206, 219, 219, 229, 229, 241, 241, 251, 251, 259, 259, 260, 260, 267, 267, 267, 267, 284, 284, 309, 309, 312, 312, 351, 351, 366, 366, 615, 615, 618, 618, 628, 628, 628, 628, 1037, 1037, 1038, 1038, 1663, 1663, 1686, 1686], "q = (1/2, 0, 1/2)": [96, 96, 106, 106, 118, 118, 127, 127, 131, 131, 150, 150, 162, 162, 165, 165, 172, 172, 178, 178, 181, 181, 186, 186, 193, 193, 198, 198, 213, 213, 218, 218, 226, 226, 232, 232, 243, 243, 249, 249, 255, 255, 267, 267, 281, 281, 290, 290, 299, 299, 313, 313, 326, 326, 352, 352, 615, 615, 618, 618, 628, 628, 628, 628, 1038, 1038, 1039, 1039, 1683, 1683, 1695, 1695]}, "dispersion_cm-1": {"(ζ, 0, 0)": {"ζ = 0": [0, 0, 0, 105, 115, 116, 119, 127, 134, 134, 140, 144, 144, 146, 150, 160, 166, 169, 171, 175, 176, 185, 185, 195, 198, 201, 202, 218, 223, 224, 224, 228, 229, 235, 235, 242, 243, 247, 249, 253, 258, 259, 265, 266, 282, 282, 284, 287, 293, 316, 321, 328, 329, 333, 341, 377, 615, 616, 616, 618, 625, 626, 629, 629, 1036, 1037, 1038, 1040, 1664, 1668, 1681, 1730], "ζ = 1/4*": [45, 62, 99, 107, 109, 110, 119, 125, 134, 138, 138, 140, 140, 145, 159, 163, 165, 169, 170, 173, 181, 185, 185, 193, 198, 200, 210, 210, 215, 222, 224, 226, 228, 234, 236, 240, 242, 243, 251, 252, 258, 260, 267, 268, 270, 282, 288, 288, 295, 304, 324, 324, 327, 331, 336, 363, 615, 615, 617, 619, 625, 626, 629, 630, 1037, 1038, 1039, 1040, 1666, 1679, 1682, 1727], "ζ = 1/2": [80, 86, 94, 107, 108, 110, 121, 128, 131, 132, 134, 136, 147, 158, 159, 160, 166, 169, 180, 181, 183, 191, 191, 194, 198, 199, 209, 212, 214, 215, 218, 224, 228, 233, 233, 235, 237, 243, 248, 253, 253, 256, 260, 272, 275, 278, 287, 290, 291, 308, 311, 323, 327, 329, 337, 349, 614, 616, 617, 618, 625, 626, 629, 630, 1038, 1038, 1038, 1041, 1666, 1679, 1698, 1721]}, "(0, ζ, 0)": {"ζ = 0": [0, 0, 0, 107, 115, 118, 119, 127, 134, 134, 138, 144, 144, 146, 150, 160, 164, 166, 171, 175, 176, 182, 185, 196, 196, 200, 201, 218, 223, 224, 228, 228, 229, 233, 238, 242, 243, 248, 249, 253, 258, 261, 266, 272, 282, 284, 285, 287, 293, 293, 316, 326, 329, 333, 369, 381, 613, 616, 618, 618, 625, 626, 629, 629, 1036, 1037, 1038, 1040, 1668, 1668, 1681, 1699], "ζ = 1/4*": [36, 44, 60, 99, 102, 113, 121, 128, 132, 136, 137, 139, 147, 152, 153, 160, 166, 168, 171, 174, 178, 178, 183, 192, 192, 197, 200, 207, 217, 217, 224, 226, 234, 238, 239, 245, 246, 249, 252, 258, 258, 263, 273, 279, 282, 283, 285, 286, 293, 297, 313, 316, 331, 333, 369, 378, 614, 616, 617, 618, 625, 626, 629, 629, 1036, 1038, 1038, 1040, 1667, 1668, 1685, 1697], "ζ = 1/2": [70, 70, 81, 81, 108, 108, 118, 118, 135, 135, 138, 138, 149, 149, 158, 158, 164, 164, 175, 175, 177, 177, 185, 185, 189, 189, 200, 200, 214, 214, 222, 222, 238, 238, 242, 242, 251, 251, 259, 259, 264, 264, 279, 279, 282, 282, 287, 287, 297, 297, 308, 308, 333, 333, 373, 373, 615, 615, 617, 617, 626, 626, 629, 629, 1037, 1037, 1039, 1039, 1667, 1667, 1691, 1691]}, "(0, 0, ζ)": {"ζ = 0": [0, 0, 0, 105, 115, 116, 119, 127, 134, 134, 138, 144, 144, 146, 150, 160, 165, 166, 171, 175, 176, 182, 185, 195, 197, 200, 201, 218, 223, 224, 224, 228, 228, 229, 235, 242, 243, 246, 249, 253, 258, 259, 266, 268, 279, 282, 284, 287, 293, 316, 321, 328, 329, 333, 368, 382, 614, 616, 616, 618, 626, 626, 629, 629, 1036, 1037, 1038, 1040, 1664, 1668, 1675, 1681], "ζ = 1/4*": [36, 41, 71, 100, 108, 108, 120, 127, 133, 135, 136, 139, 148, 150, 154, 160, 170, 172, 175, 175, 176, 184, 190, 192, 196, 200, 205, 208, 209, 214, 223, 227, 228, 229, 233, 236, 240, 244, 255, 256, 262, 264, 270, 270, 278, 280, 283, 289, 295, 298, 324, 328, 334, 348, 362, 378, 614, 615, 617, 618, 626, 627, 629, 629, 1036, 1037, 1039, 1040, 1665, 1668, 1675, 1680], "ζ = 1/2": [70, 70, 79, 79, 117, 117, 127, 127, 133, 133, 138, 138, 154, 154, 155, 155, 162, 162, 175, 175, 185, 185, 189, 189, 194, 194, 205, 205, 215, 215, 218, 218, 225, 225, 237, 237, 244, 244, 259, 259, 263, 263, 268, 268, 275, 275, 287, 287, 295, 295, 326, 326, 349, 349, 367, 367, 614, 614, 618, 618, 628, 628, 628, 628, 1036, 1036, 1039, 1039, 1666, 1666, 1677, 1677]}}, "density_of_states": {"bin_width_cm-1": 100, "percent_of_modes": [4, 32, 32, 10, 0, 0, 11, 0, 0, 0, 6, 0, 0, 0, 0, 0, 5, 1]}, "mean_frequency_cm-1": 384, "mean_frequency_by_element_cm-1": {"Na": 194, "B": 770, "N": 477}, "debye_temperature_of_the_mean_frequency_K": 737, "widest_gap_cm-1": 618, "branch_groups": [{"branches": 56, "range_cm-1": [0, 384], "kinetic_energy_percent": {"Na": 64, "N": 30}}, {"branches": 4, "range_cm-1": [613, 619], "kinetic_energy_percent": {"B": 72, "N": 28}}, {"branches": 4, "range_cm-1": [625, 630], "kinetic_energy_percent": {"B": 76, "N": 23}}, {"branches": 4, "range_cm-1": [1035, 1043], "kinetic_energy_percent": {"N": 100}}, {"branches": 4, "range_cm-1": [1661, 1729], "kinetic_energy_percent": {"B": 71, "N": 29}}], "zero_point_energy_meV_per_atom": 71.5, "vibrational_free_energy_meV_per_atom": {"50 K": 71, "100 K": 70, "200 K": 59, "298 K": 40, "600 K": -54, "1000 K": -232}, "vibrational_entropy_J_per_K_mol_atoms": {"50 K": 1.1, "100 K": 5.5, "200 K": 14.8, "298 K": 22.0, "600 K": 36.7, "1000 K": 48.6}, "isochoric_heat_capacity_J_per_K_mol_atoms": {"50 K": 3.1, "100 K": 9.9, "200 K": 16.6, "298 K": 19.3, "600 K": 22.5, "1000 K": 23.9}, "isochoric_specific_heat_at_298_K_J_per_g_K": 1.07, "mean_on_site_force_constant_N_per_m": {"Na": 57, "B": 561, "N": 324}, "rms_displacement_along_one_axis_at_298_K_Å": {"Na": 0.119, "B": 0.094, "N": 0.11}, "rms_displacement_along_one_axis_at_0_K_Å": {"Na": 0.066, "B": 0.06, "N": 0.066}, "rms_displacement_by_axis_at_298_K_Å": {"Na": {"a": 0.119, "b": 0.125, "c": 0.115}, "B": {"a": 0.095, "b": 0.095, "c": 0.093}, "N": {"a": 0.103, "b": 0.109, "c": 0.119}}}, "ground_state": {"method": "r²SCAN", "program": "our DFT code", "energy_above_hull_meV_per_atom": 0, "magnetic_order": "none"}, "notes_on_the_results": {"notes": ["The zone's boundary is listed only where a wave doubles the cell. The softest mode there has 65% of its kinetic energy on Na and 27% on N, and moves the atoms mostly along c.", "The remaining notes are on the crystal's structure and ground state.", "Only estimates put some other structures of this formula higher, so one may still be lower. They rest on stored DFT results in ABINIT's r²SCAN and our DFT code's r²SCAN+rVV10, shifted by a fit to the scale of our DFT code's r²SCAN. Only the shift depends on structures that a learned potential relaxed."]}, "run_times": {"this_property": ["Our DFT code, r²SCAN single point, 165 runs: from 9 s (24 atoms, 96 k-points) to 41 s (48 atoms, 48 k-points) on 16 vCPUs, summing to 67 min.", "Our DFT code, r²SCAN DFPT permittivity and Born charges with their ground state (24 atoms, 48 k-points, further k-points of its own for the field's response): 31 s on 16 vCPUs (AMD EPYC).", "phonopy, phonon spectrum and thermal properties from given force constants (24 atoms): 8 s on 4 vCPUs (AMD EPYC).", "phonopy, phonon density of states from given force constants (24 atoms): 4 s on 4 vCPUs (AMD EPYC).", "phonopy, phonon dispersion from given force constants (24 atoms): 2 s on 4 vCPUs (AMD EPYC).", "Together these used 18 vCPU-hours."]}}